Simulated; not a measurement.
{"formula": "Au4In2Bi3", "space_group": "C2/m", "property": "optical response and colour of a metal", "method": {"name": "r²SCAN+rVV10", "program": "dft", "known_error": "In our tests on 21 metals, its reflectance near 633 nm missed the measured one by 4 percentage points in the median, but by 19 to 28 in copper, TiN and AuAl₂, and in an earlier test by 38 in VN."}, "notes": ["The spectrum is that of independent particles, without local fields or spin–orbit coupling. The free electrons' damping isn't calculated, but taken as 0.1 eV. The transitions between bands are smeared by 0.1 eV, and their lifetimes, which would smooth peaks and dips, are left out.", "A reflectance is a flat surface's at normal incidence, and the colour is that of its mirror reflection in daylight. They and ε are means over polarisations. The film is free-standing and has that mean ε, and the sunlight is AM1.5G. The sphere is far smaller than the wavelength, and a value for a range is a mean over photon energy.", "r²SCAN+rVV10 puts the filled d bands of Au too high, so any transitions from them begin too low, in a true metal by some tenths of an eV.", "The lowest plasmon is taken as the first energy at which ε₁ rises through zero with an ε₂ under 2, or under 5 if that zero is sharp. The strongest peak of energy loss can lie far higher. Over 8 eV ε₁ often grazes zero, so the plasmon can be many eV wide, and another zero could have counted. Its energy hasn't been tested against measurement."], "structure": {"cell": {"a": 11.798, "b": 4.211, "c": 9.455, "beta": 109.85}, "sites": [["Au", "4i", 0.1156, 0, 0.6074], ["Au", "4i", 0.316, 0, 0.8744], ["In", "4i", 0.3533, 0, 0.1778], ["Bi", "2a", 0, 0, 0], ["Bi", "4i", 0.3798, 0, 0.6003]], "relaxed_in": "r²SCAN+rVV10", "starting_structure": "a calculated one from the Alexandria database"}, "values": {"unscreened_plasma_energy_of_free_electrons_eV": 5.56, "least_unscreened_plasma_energy_over_polarisations_eV": 4.4, "polarisation_of_plasmon_and_onset": "in the direction in which the crystal conducts best", "lowest_plasmon_eV": 10.2, "interband_onset_eV": null, "reflectance_percent": {"450 nm": 69, "550 nm": 71, "633 nm": 71, "650 nm": 72}, "permittivity_at_633_nm": {"ε1": -16, "ε2": 23}, "interband_ε2": {"0.5 eV": 116, "0.75 eV": 70, "1 eV": 57, "1.25 eV": 46, "1.5 eV": 34, "2 eV": 22, "3 eV": 11, "5 eV": 4.7}, "plasmonic_quality_−ε1/ε2_at_633_nm": 0.69, "colour_CIELAB": {"L*": 87, "a*": 0, "b*": 1, "C*": 2}, "sunlight_absorbed_by_an_opaque_piece_percent": 26, "daylight_through_a_10_nm_film_percent": 18, "width_of_hyperbolic_range_eV": 0.0, "absorption_of_a_small_sphere_in_water_um2_per_um3": {"400 to 700 nm": 12, "700 to 1350 nm": 2.8}, "mean_interband_ε2_from_800_to_2500_nm": 61}, "ground_state": {"method": "r²SCAN+rVV10", "program": "dft", "energy_above_hull_meV_per_atom": 101, "magnetic_order": "none"}, "notes_on_the_results": {"notes": ["The free electrons' plasma energy is 5.56 eV (6.1 at 7° from a, 6.0 along b and 4.4 nearly perpendicular to the ab plane). The plasmon is given for light polarised in the direction in which the crystal conducts best. With the transitions between bands, the lowest plasmon lies at 10.20 eV, where that polarisation's ε₁ rises through zero and ε₂, with the free electrons' part, is 1.2.", "For light polarised in the direction in which the crystal conducts best, the ε₂ of the transitions between bands is already over 1 at 0.3 eV, the lowest energy that is looked at, so no onset is given. A clear window, in which it stays under 1 just above the plasmon, is looked for only where the plasmon lies under 5 eV.", "At 633 nm, by axis, ε is −23 + 21i at 10° from a, −14 + 20i along b and −9.6 + 27i at 30° from c. Depending on the polarisation, the reflectance runs from 66 to 78%, a contrast of 13 points by the unrounded values.", "The absorption of a small sphere of it in water has no strong, clear peak between 0.5 and 5 eV, but rises to 112 μm² per μm³ by 5 eV. The sphere's plasmon needs ε₁ near −3.5 and a small ε₂."]}, "run_times": {"this_property": ["r²SCAN+rVV10 single point with independent-particle optics (9 atoms, 288 k-points, 144-point k-mesh for the optics, 138 bands, k·p interpolation between the k-points): 52 s on 16 vCPUs (Intel Xeon)."]}}